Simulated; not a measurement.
{"formula": "Eu2Cu(SO4)2(OH)4", "space_group": "P2_1/c", "property": "electric field gradients and quadrupole couplings", "method": {"name": "r²SCAN+U (U = 3 eV on Cu)", "program": "dft", "known_error": "In our tests on 74 crystals, none a known magnet or with a U, 83 quadrupole couplings lay typically 10% from the measured ones, but small ones can be far off, and in four salts with nearly degenerate d orbitals Fe's Mössbauer splittings were mostly 1.6 to 3 times too large."}, "notes": ["The gradients are for atoms at rest. Vzz is the tensor's principal value of largest size. A coupling is the size of eQVzz/h, for the isotope's tabulated quadrupole moment Q (Stone, IAEA, INDC(NDS)-0833, 2021). A site's number counts its element's sites in the structure's order.", "Spin–orbit coupling is left out, which can move the gradients at and beside Eu. In our tests it moved some heavy elements' by next to nothing, and Bi's in Bi₂Se₃ by over half.", "The gradients are those of the magnetic state, whose order, uneven filling of the orbitals or slight distortion can give a site a gradient or an asymmetry that the structure's symmetry forbids. Where it makes a site's atoms differ, the largest is given. An NQR line leaves out the hyperfine field of that order, which would split it.", "Our tests had no ²H. Where water or a CH₃, NH₃ or NH₄ group turns, a measured coupling is an average, and can be far smaller.", "The remaining notes are on the crystal's structure and ground state.", "r²SCAN puts Eu's filled 4f levels too high, which narrows the gap of a compound of divalent Eu or closes it, and its volume can be 5% too small. It also binds trivalent Eu too weakly, by about 0.6 eV for each Eu atom beyond its usual error, in our test against measurement.", "Beside the open 4f shell of trivalent Ce, Eu or Yb, the gap in r²SCAN+U usually opens at the 4f levels, and was 4 to 8 times too narrow in our tests on five oxides.", "r²SCAN+U can choose the wrong magnetic order, or give one to a crystal that really has none."], "caution": "Some of these results are doubtful; see the notes after them.", "structure": {"cell": {"a": 6.371, "b": 6.805, "c": 10.823, "beta": 98.44}, "sites": [["Eu", "4e", 0.0745, 0.006, 0.321], ["Cu", "2a", 0, 0, 0], ["H", "4e", 0.2415, 0.7144, 0.6197], ["H", "4e", 0.274, 0.6155, 0.3905], ["S", "4e", 0.3602, 0.1722, 0.6299], ["O", "4e", 0.0989, 0.6817, 0.6329], ["O", "4e", 0.1243, 0.651, 0.3758], ["O", "4e", 0.2029, 0.0518, 0.5436], ["O", "4e", 0.2496, 0.1982, 0.7424], ["O", "4e", 0.4004, 0.1416, 0.0725], ["O", "4e", 0.4478, 0.5555, 0.8348]], "relaxed_in": "r²SCAN+U (U = 3 eV on Cu)", "starting_structure": "a measured one from the Crystallography Open Database"}, "values": {"sites": {"Eu": {"Vzz_1e21_V_per_m2": null}, "Cu": {"Vzz_1e21_V_per_m2": -11.6, "asymmetry": 0.09, "Vzz_axis": "at 89° to its shortest bond (to O)", "isotope": "63Cu", "quadrupole_coupling_size_MHz": 61.8, "highest_NQR_line_MHz": 31.0}, "H1": {"Vzz_1e21_V_per_m2": 4.27, "asymmetry": 0.06, "isotope": "2H", "quadrupole_coupling_size_MHz": 0.295, "highest_NQR_line_MHz": 0.225}, "H2": {"Vzz_1e21_V_per_m2": 3.85, "asymmetry": 0.05, "isotope": "2H", "quadrupole_coupling_size_MHz": 0.266, "highest_NQR_line_MHz": 0.203}, "S": {"Vzz_1e21_V_per_m2": -2.59, "asymmetry": 0.84, "isotope": "33S", "quadrupole_coupling_size_MHz": 4.34, "highest_NQR_line_MHz": 2.41}, "O1": {"Vzz_1e21_V_per_m2": 10.7, "asymmetry": 0.91, "isotope": "17O", "quadrupole_coupling_size_MHz": 6.61, "highest_NQR_line_MHz": 1.77}, "O2": {"Vzz_1e21_V_per_m2": -9.47, "asymmetry": 1.0, "isotope": "17O", "quadrupole_coupling_size_MHz": 5.86, "highest_NQR_line_MHz": 1.55}, "O3": {"Vzz_1e21_V_per_m2": 13.2, "asymmetry": 0.22, "isotope": "17O", "quadrupole_coupling_size_MHz": 8.17, "highest_NQR_line_MHz": 2.43}, "O4": {"Vzz_1e21_V_per_m2": 13.4, "asymmetry": 0.16, "isotope": "17O", "quadrupole_coupling_size_MHz": 8.28, "highest_NQR_line_MHz": 2.47}, "O5": {"Vzz_1e21_V_per_m2": 12.1, "asymmetry": 0.08, "isotope": "17O", "quadrupole_coupling_size_MHz": 7.52, "highest_NQR_line_MHz": 2.25}, "O6": {"Vzz_1e21_V_per_m2": 13.4, "asymmetry": 0.07, "isotope": "17O", "quadrupole_coupling_size_MHz": 8.31, "highest_NQR_line_MHz": 2.49}}}, "ground_state": {"method": "r²SCAN+U", "program": "dft", "energy_above_hull_meV_per_atom": 0, "magnetic_order": "ferromagnetic", "kind_of_order_is_decided_in_this_method": false}, "notes_on_the_results": {"notes": ["In 10²¹ V/m², Vzz comes out as −5.92 (asymmetry 0.61) at Eu. That isn't given as a value, since the f shell isn't half full, and this calculation can't be relied on for which of its orbitals are filled.", "Among the atoms of Cu, Vzz lies along 2 different directions.", "By Löwdin's projections, Cu's d orbitals hold 9.25 electrons, and dxy + dx²−y² − (dxz + dyz)/2 − dz² is −0.67, with z along the axis of Vzz. These counts move charge from anions to cations, so they compare only between sites with like neighbours, and to about 0.03 electron. A positive imbalance makes Vzz more positive, but uneven p orbitals, which aren't counted, often outweigh it.", "Where the asymmetry is near 1, Vzz's sign and axis say little.", "The remaining notes are on the crystal's structure and ground state.", "Its Eu has a moment of about 6 μB, which marks it as trivalent, or nearly so. The real trivalent ion has no moment in its ground state, since its orbital moment, which is left out here, cancels its spin. r²SCAN+U also puts its one empty majority-spin 4f level at or just above the Fermi level, which closes any real gap or makes it far too narrow.", "The magnetic order is undecided, since the lowest states are too close to rank with confidence.", "The electrons with a U may settle in several states, and this is the lowest that a search found in this cell."]}, "run_times": {"this_property": ["r²SCAN+U single point with electric field gradients, 2 runs (42 atoms, spin-polarised): 2.4 min (108 k-points) and 7.5 min (224 k-points) on 16 vCPUs (AMD EPYC).", "r²SCAN+U single point (42 atoms, 240 k-points, spin-polarised): 6.8 min on 16 vCPUs (AMD EPYC).", "Together these used 4.4 vCPU-hours."]}}